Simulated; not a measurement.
{"material": "amorphous Hf₀.₆Si₀.₄O₂ on InP", "family": "amorphous insulators on silicon, germanium and other cubic channels", "design": {"channel": "InP", "host": "Hf", "guest": "Si", "share": 0.4, "nitrogen": 0}, "what": "one periodic stack of amorphous Hf₀.₆Si₀.₄O₂ and InP(001), with two interfaces", "formula": "Hf30In48O112P40Si20", "method": "A stack is periodic, with two abrupt interfaces on InP(001), and has no native oxide, interlayer, hydrogen or fixed charge. Both of the channel's faces end in In. The insulator has just enough extra anions to take the electrons of the faces' cut bonds. The insulator was melted and quenched between the faces by the learned potential PET-MAD, with every mass set to 25 u, under restraints that keep the channel whole, its back bonds free of anions, the anions apart and the film unpolarised. Then r²SCAN relaxed it for up to about eight steps at one k-point, with the channel's inner planes held, and lined up the two sides by the potentials at their atoms. The insulator's edges are medians over 6 cells of the glass alone, which PET-MAD quenched and r²SCAN relaxed. They are from PBE0 with 1/ε∞ of exact exchange, in one snapshot of PET-MAD's zero-point and 300 K vibrations. The channel's edges are HSE06's at r²SCAN's lattice, with the valence edge raised as spin–orbit coupling raises r²SCAN's. The code is our DFT code, but for the channel's lattice and spin–orbit shift and the glass's ε∞, which are VASP's.", "check_against_measurements": {"summary": "This method failed its check, against internal photoemission from one group on 12 channels and photoemission from seven groups on silicon. Between channels, a change in the insulator's conduction edge over the channel's valence edge was 0.68 eV off (root mean square), where 0.5 was allowed and predicting no change gives 0.70. A change of insulator was 0.69 eV off for electrons, against 0.64, and 0.87 for holes, against 0.92. Without silica, both were about twice as far off as predicting no change. Against internal photoemission, the conduction edges of insulators other than silica lay 0.5 eV too low on silicon, on average, and 0.5 eV too high on germanium. Barriers for holes were 0.7 eV too high on average, and Al₂O₃'s and HfO₂'s on silicon 0.9 to 2.3 eV too high. Nine of the alloy channels weren't compared, SiGe among them. The channel's gap, which the barrier for electrons subtracts, is unchecked, as are the density, the permittivity and the bonds.", "properties": {}}, "caveats": ["The potential feels no long-range field, and it sets where the ions near the interface end up, and so the interface's dipole. Melting eight pairs again in r²SCAN moved their mean barriers by up to 0.7 eV, and the standard errors leave that out.", "A stack has a gap if r²SCAN gives it over 0.3 eV at its one k-point. The others are averaged in, and the mean is unsound if they are the majority.", "By our own rule, a cell is partly crystallised if its cations' strongest Bragg peak is over half a perfect crystal's. Glassy ones have 0.15 to 0.4 of it, and some lie between.", "The hybrid's gaps of these glasses can miss those of real films by about 2 eV either way. Silica's is 9.9 eV against a measured 8.9 (Afanas'ev and Stesmans, 2000)."], "this_stack": {"electron_barrier_ev": 3.305, "hole_barrier_ev": 2.737, "r2scan_gap_at_one_k_point_ev": 1.743}, "mean_of_all_stacks": {"electron_barrier_ev": 3.292, "hole_barrier_ev": 2.752, "percent_with_a_gap": 100.0}, "partly_crystallised": false, "strongest_bragg_peak_of_the_cations": 0.203, "mean_atom_of_the_channel_faces": {"bonds_to_insulator_anions": 2.25, "bonds_to_insulator_cations": 0.188, "bonds_along_the_face": 0.0, "share_with_under_four_bonds": 0.0}, "largest_force_left_ev_angstrom": 0.1, "quench_ps": 13.8, "structure_from_learned_potential": {"lattice_angstrom": [[11.81, 0.0, 0.0], [0.0, 11.81, 0.0], [0.0, 0.0, 33.067]], "sites_fractional": [["In", 0.062, 0.0058, 0.4683], ["In", 0.2646, 0.2711, 0.4452], ["In", 0.993, 0.4642, 0.4554], ["In", 0.2674, 0.7546, 0.4361], ["In", 0.4926, 0.9899, 0.4424], ["In", 0.7801, 0.2601, 0.4366], ["In", 0.5019, 0.5071, 0.4575], ["In", 0.7262, 0.7352, 0.4405], ["P", 0.1238, 0.3779, 0.4014], ["P", 0.3816, 0.1331, 0.4016], ["P", 0.1225, 0.8832, 0.4052], ["P", 0.3884, 0.6146, 0.4009], ["P", 0.6244, 0.3815, 0.4064], ["P", 0.9005, 0.1137, 0.4029], ["P", 0.6267, 0.8791, 0.397], ["P", 0.8825, 0.6176, 0.4091], ["In", 0.0017, 0.2487, 0.3568], ["In", 0.2508, 0.0049, 0.3586], ["In", 0.9982, 0.7509, 0.3602], ["In", 0.2506, 0.5007, 0.3572], ["In", 0.5069, 0.2564, 0.3577], ["In", 0.7612, 0.0099, 0.3574], ["In", 0.5006, 0.7495, 0.3555], ["In", 0.752, 0.5015, 0.3593], ["P", 0.125, 0.125, 0.3125], ["P", 0.375, 0.375, 0.3125], ["P", 0.125, 0.625, 0.3125], ["P", 0.375, 0.875, 0.3125], ["P", 0.625, 0.125, 0.3125], ["P", 0.875, 0.375, 0.3125], ["P", 0.625, 0.625, 0.3125], ["P", 0.875, 0.875, 0.3125], ["In", 0.0, 0.0, 0.2679], ["In", 0.25, 0.25, 0.2679], ["In", 0.0, 0.5, 0.2679], ["In", 0.25, 0.75, 0.2679], ["In", 0.5, 0.0, 0.2679], ["In", 0.75, 0.25, 0.2679], ["In", 0.5, 0.5, 0.2679], ["In", 0.75, 0.75, 0.2679], ["P", 0.125, 0.375, 0.2232], ["P", 0.375, 0.125, 0.2232], ["P", 0.125, 0.875, 0.2232], ["P", 0.375, 0.625, 0.2232], ["P", 0.625, 0.375, 0.2232], ["P", 0.875, 0.125, 0.2232], ["P", 0.625, 0.875, 0.2232], ["P", 0.875, 0.625, 0.2232], ["In", 0.0, 0.25, 0.1786], ["In", 0.25, 0.0, 0.1786], ["In", 0.0, 0.75, 0.1786], ["In", 0.25, 0.5, 0.1786], ["In", 0.5, 0.25, 0.1786], ["In", 0.75, 0.0, 0.1786], ["In", 0.5, 0.75, 0.1786], ["In", 0.75, 0.5, 0.1786], ["P", 0.125, 0.125, 0.1339], ["P", 0.375, 0.375, 0.1339], ["P", 0.125, 0.625, 0.1339], ["P", 0.375, 0.875, 0.1339], ["P", 0.625, 0.125, 0.1339], ["P", 0.875, 0.375, 0.1339], ["P", 0.625, 0.625, 0.1339], ["P", 0.875, 0.875, 0.1339], ["In", 0.0051, 0.9962, 0.0914], ["In", 0.2559, 0.2491, 0.0879], ["In", 0.9991, 0.4966, 0.0914], ["In", 0.2591, 0.7446, 0.0881], ["In", 0.5027, 0.9968, 0.0886], ["In", 0.755, 0.246, 0.0891], ["In", 0.4954, 0.5001, 0.0894], ["In", 0.7474, 0.7518, 0.0877], ["P", 0.1259, 0.3819, 0.0471], ["P", 0.3887, 0.1267, 0.0434], ["P", 0.1399, 0.8837, 0.0464], ["P", 0.3742, 0.6162, 0.0401], ["P", 0.6217, 0.3718, 0.0484], ["P", 0.8864, 0.1185, 0.047], ["P", 0.6243, 0.8748, 0.0407], ["P", 0.8667, 0.6086, 0.0458], ["In", 0.018, 0.2415, 0.0046], ["In", 0.2567, 0.0104, 0.9986], ["In", 0.0039, 0.7473, 0.0175], ["In", 0.2241, 0.5127, 0.9962], ["In", 0.528, 0.2403, 0.9978], ["In", 0.7547, 0.0105, 0.0008], ["In", 0.5124, 0.7325, 0.9958], ["In", 0.7328, 0.4918, 0.9993], ["O", 0.23, 0.6326, 0.5957], ["O", 0.5559, 0.2407, 0.8669], ["O", 0.7294, 0.3846, 0.5459], ["Hf", 0.5509, 0.9808, 0.6886], ["Hf", 0.2551, 0.1027, 0.5316], ["Si", 0.2159, 0.2509, 0.7918], ["O", 0.9392, 0.7587, 0.7606], ["O", 0.1616, 0.9987, 0.8771], ["O", 0.5955, 0.6611, 0.4761], ["O", 0.1333, 0.8533, 0.7244], ["Si", 0.2912, 0.5275, 0.6182], ["Si", 0.9983, 0.3829, 0.7811], ["O", 0.5303, 0.4591, 0.5203], ["Hf", 0.5333, 0.1041, 0.5451], ["O", 0.671, 0.9044, 0.6542], ["O", 0.6108, 0.9091, 0.7401], ["O", 0.7749, 0.5385, 0.8998], ["O", 0.0839, 0.219, 0.6354], ["O", 0.7237, 0.1194, 0.5595], ["O", 0.6362, 0.0404, 0.8776], ["Hf", 0.392, 0.3517, 0.537], ["O", 0.8609, 0.3691, 0.4776], ["O", 0.7178, 0.3374, 0.7003], ["Si", 0.7748, 0.2156, 0.6943], ["Hf", 0.4488, 0.7129, 0.85], ["Hf", 0.0679, 0.1911, 0.7046], ["O", 0.545, 0.9173, 0.9335], ["O", 0.167, 0.7253, 0.8969], ["Hf", 0.4629, 0.8609, 0.7753], ["O", 0.8063, 0.9039, 0.863], ["O", 0.9201, 0.8575, 0.6956], ["O", 0.7118, 0.1458, 0.6563], ["Si", 0.1024, 0.1165, 0.863], ["O", 0.7359, 0.8337, 0.4945], ["Hf", 0.9075, 0.821, 0.8192], ["O", 0.3751, 0.88, 0.4668], ["Si", 0.6061, 0.1335, 0.8421], ["O", 0.6019, 0.6039, 0.8427], ["O", 0.1971, 0.0821, 0.5878], ["O", 0.8986, 0.2965, 0.793], ["O", 0.9724, 0.4571, 0.7412], ["O", 0.4956, 0.4353, 0.8978], ["O", 0.2273, 0.2831, 0.5362], ["Hf", 0.2783, 0.9017, 0.6993], ["Hf", 0.942, 0.8288, 0.6354], ["O", 0.9753, 0.4222, 0.6473], ["O", 0.0092, 0.249, 0.5243], ["O", 0.6887, 0.1733, 0.9791], ["O", 0.4455, 0.2545, 0.9437], ["O", 0.2356, 0.7089, 0.4951], ["Hf", 0.8418, 0.2664, 0.5335], ["Hf", 0.4815, 0.2176, 0.6367], ["O", 0.3659, 0.3906, 0.4768], ["O", 0.421, 0.9168, 0.6578], ["O", 0.6827, 0.3829, 0.9503], ["Si", 0.0183, 0.7779, 0.7206], ["Hf", 0.2475, 0.2394, 0.9326], ["O", 0.5713, 0.4689, 0.5943], ["O", 0.1013, 0.2913, 0.769], ["Si", 0.8721, 0.8499, 0.9457], ["O", 0.1011, 0.4491, 0.5034], ["O", 0.3043, 0.8359, 0.5887], ["O", 0.1103, 0.2055, 0.8999], ["O", 0.8092, 0.2093, 0.9142], ["O", 0.1828, 0.137, 0.4757], ["O", 0.6272, 0.5514, 0.6649], ["Si", 0.7666, 0.2724, 0.9544], ["Si", 0.1985, 0.1394, 0.6313], ["O", 0.5908, 0.0375, 0.4923], ["Hf", 0.7605, 0.0019, 0.5112], ["O", 0.8911, 0.2656, 0.5938], ["O", 0.5487, 0.7101, 0.9023], ["O", 0.968, 0.094, 0.8497], ["O", 0.0937, 0.8075, 0.6136], ["O", 0.5072, 0.144, 0.6942], ["O", 0.8396, 0.9522, 0.7833], ["O", 0.006, 0.8243, 0.9372], ["O", 0.3342, 0.0231, 0.9421], ["O", 0.7159, 0.7228, 0.7049], ["O", 0.0624, 0.4673, 0.8136], ["Si", 0.4625, 0.3022, 0.8961], ["Hf", 0.5986, 0.4384, 0.7246], ["O", 0.1613, 0.1566, 0.9812], ["Hf", 0.7287, 0.029, 0.6127], ["O", 0.3673, 0.7774, 0.7301], ["Si", 0.1011, 0.3457, 0.5349], ["O", 0.3363, 0.2724, 0.8817], ["O", 0.5533, 0.8547, 0.8366], ["O", 0.5007, 0.2553, 0.5764], ["O", 0.7406, 0.1492, 0.8289], ["Hf", 0.0637, 0.4852, 0.6919], ["O", 0.4008, 0.9982, 0.5505], ["O", 0.2255, 0.5188, 0.6619], ["O", 0.2631, 0.7583, 0.6624], ["O", 0.4071, 0.1854, 0.5139], ["O", 0.5584, 0.7454, 0.6104], ["O", 0.2261, 0.3901, 0.9534], ["O", 0.8174, 0.9753, 0.937], ["O", 0.2194, 0.5667, 0.7465], ["Hf", 0.4743, 0.8839, 0.5966], ["Si", 0.6368, 0.6384, 0.796], ["O", 0.1394, 0.3382, 0.6989], ["O", 0.2942, 0.1847, 0.7593], ["O", 0.6128, 0.601, 0.9695], ["O", 0.3161, 0.613, 0.839], ["O", 0.5253, 0.0959, 0.8045], ["O", 0.284, 0.3633, 0.8058], ["O", 0.6644, 0.5322, 0.7678], ["O", 0.6449, 0.9188, 0.5633], ["Hf", 0.2086, 0.8504, 0.8581], ["O", 0.0065, 0.0998, 0.7499], ["Hf", 0.3272, 0.6185, 0.7044], ["O", 0.7542, 0.1379, 0.735], ["O", 0.9753, 0.6122, 0.9205], ["O", 0.5112, 0.6981, 0.786], ["Hf", 0.2215, 0.5149, 0.8036], ["O", 0.4135, 0.5705, 0.6395], ["O", 0.8619, 0.8432, 0.9944], ["O", 0.732, 0.7406, 0.7907], ["O", 0.1218, 0.66, 0.9752], ["O", 0.8864, 0.6811, 0.8512], ["O", 0.1849, 0.9523, 0.5162], ["O", 0.8307, 0.7166, 0.6212], ["O", 0.3378, 0.8377, 0.8152], ["O", 0.8802, 0.9645, 0.6112], ["O", 0.8723, 0.3218, 0.9811], ["O", 0.5231, 0.3161, 0.755], ["Hf", 0.7751, 0.836, 0.7412], ["Si", 0.2193, 0.7577, 0.6153], ["Si", 0.8604, 0.6411, 0.8957], ["Hf", 0.6114, 0.5495, 0.9088], ["O", 0.079, 0.386, 0.5813], ["Si", 0.6375, 0.4804, 0.5518], ["O", 0.0358, 0.6676, 0.6925], ["O", 0.1837, 0.0625, 0.6737], ["O", 0.9208, 0.9859, 0.5023], ["Si", 0.9993, 0.3224, 0.6149], ["Hf", 0.819, 0.0751, 0.8792], ["O", 0.3274, 0.4328, 0.5864], ["O", 0.5063, 0.3709, 0.6611], ["Hf", 0.6421, 0.867, 0.8863], ["Si", 0.4064, 0.9054, 0.9342], ["O", 0.6889, 0.607, 0.5514], ["O", 0.1774, 0.1616, 0.8256], ["Si", 0.5286, 0.4917, 0.6388], ["O", 0.7748, 0.1637, 0.4895], ["O", 0.378, 0.831, 0.975], ["O", 0.4662, 0.7848, 0.5405], ["Si", 0.0759, 0.7017, 0.9305], ["O", 0.0681, 0.8378, 0.8267], ["O", 0.4543, 0.5325, 0.7205], ["O", 0.4042, 0.9869, 0.735], ["O", 0.3665, 0.8404, 0.8923], ["Hf", 0.6251, 0.7475, 0.5301], ["Hf", 0.4576, 0.1684, 0.7543], ["O", 0.3201, 0.2039, 0.6366], ["Hf", 0.684, 0.709, 0.6479], ["O", 0.5387, 0.0579, 0.6118], ["Hf", 0.8678, 0.1294, 0.7797], ["Hf", 0.3073, 0.8332, 0.5211], ["O", 0.9107, 0.2188, 0.6869], ["O", 0.7969, 0.7531, 0.9211]]}, "structure_after_r2scan": {"lattice_angstrom": [[11.81, 0.0, 0.0], [0.0, 11.81, 0.0], [0.0, 0.0, 33.067]], "sites_fractional": [["In", 0.054, 0.0104, 0.4674], ["In", 0.258, 0.2716, 0.4439], ["In", 0.9848, 0.4669, 0.4547], ["In", 0.2626, 0.7559, 0.4344], ["In", 0.4877, 0.9923, 0.4425], ["In", 0.775, 0.2621, 0.4358], ["In", 0.4933, 0.5107, 0.4559], ["In", 0.7185, 0.7359, 0.4416], ["P", 0.1179, 0.3803, 0.4008], ["P", 0.3774, 0.1346, 0.401], ["P", 0.1172, 0.8849, 0.4047], ["P", 0.3842, 0.6168, 0.3994], ["P", 0.6194, 0.3832, 0.4061], ["P", 0.8986, 0.1161, 0.4032], ["P", 0.6247, 0.8824, 0.3976], ["P", 0.8773, 0.6205, 0.4094], ["In", 0.0008, 0.2482, 0.3565], ["In", 0.2494, 0.0034, 0.3587], ["In", 0.9966, 0.7505, 0.3602], ["In", 0.2483, 0.4993, 0.3569], ["In", 0.5054, 0.2556, 0.3576], ["In", 0.7612, 0.0099, 0.3576], ["In", 0.5012, 0.7509, 0.3557], ["In", 0.7506, 0.5011, 0.3595], ["P", 0.125, 0.125, 0.3125], ["P", 0.375, 0.375, 0.3125], ["P", 0.125, 0.625, 0.3125], ["P", 0.375, 0.875, 0.3125], ["P", 0.625, 0.125, 0.3125], ["P", 0.875, 0.375, 0.3125], ["P", 0.625, 0.625, 0.3125], ["P", 0.875, 0.875, 0.3125], ["In", 0.0, 0.0, 0.2679], ["In", 0.25, 0.25, 0.2679], ["In", 0.0, 0.5, 0.2679], ["In", 0.25, 0.75, 0.2679], ["In", 0.5, 0.0, 0.2679], ["In", 0.75, 0.25, 0.2679], ["In", 0.5, 0.5, 0.2679], ["In", 0.75, 0.75, 0.2679], ["P", 0.125, 0.375, 0.2232], ["P", 0.375, 0.125, 0.2232], ["P", 0.125, 0.875, 0.2232], ["P", 0.375, 0.625, 0.2232], ["P", 0.625, 0.375, 0.2232], ["P", 0.875, 0.125, 0.2232], ["P", 0.625, 0.875, 0.2232], ["P", 0.875, 0.625, 0.2232], ["In", 0.0, 0.25, 0.1786], ["In", 0.25, 0.0, 0.1786], ["In", 0.0, 0.75, 0.1786], ["In", 0.25, 0.5, 0.1786], ["In", 0.5, 0.25, 0.1786], ["In", 0.75, 0.0, 0.1786], ["In", 0.5, 0.75, 0.1786], ["In", 0.75, 0.5, 0.1786], ["P", 0.125, 0.125, 0.1339], ["P", 0.375, 0.375, 0.1339], ["P", 0.125, 0.625, 0.1339], ["P", 0.375, 0.875, 0.1339], ["P", 0.625, 0.125, 0.1339], ["P", 0.875, 0.375, 0.1339], ["P", 0.625, 0.625, 0.1339], ["P", 0.875, 0.875, 0.1339], ["In", 0.0045, 0.9969, 0.0909], ["In", 0.2536, 0.2511, 0.0878], ["In", 0.9978, 0.4984, 0.0911], ["In", 0.2574, 0.7463, 0.0881], ["In", 0.4998, 0.998, 0.0883], ["In", 0.7533, 0.2468, 0.0889], ["In", 0.4954, 0.4995, 0.0898], ["In", 0.7466, 0.7516, 0.0877], ["P", 0.1249, 0.3848, 0.0456], ["P", 0.3841, 0.1282, 0.0422], ["P", 0.1382, 0.8853, 0.0447], ["P", 0.371, 0.6134, 0.0412], ["P", 0.6194, 0.3715, 0.0472], ["P", 0.8819, 0.1168, 0.0452], ["P", 0.6192, 0.8721, 0.0403], ["P", 0.8632, 0.6074, 0.0445], ["In", 0.0097, 0.2476, 0.0045], ["In", 0.2477, 0.0196, 0.9965], ["In", 0.997, 0.7508, 0.0172], ["In", 0.2165, 0.5243, 0.9948], ["In", 0.5203, 0.2437, 0.996], ["In", 0.7465, 0.0069, 0.9998], ["In", 0.516, 0.72, 0.997], ["In", 0.7357, 0.4827, 0.9968], ["O", 0.2177, 0.6418, 0.5931], ["O", 0.5443, 0.2348, 0.8682], ["O", 0.7058, 0.3721, 0.5425], ["Hf", 0.5474, 0.9983, 0.6842], ["Hf", 0.2478, 0.1059, 0.5312], ["Si", 0.2071, 0.2694, 0.7906], ["O", 0.9377, 0.7625, 0.758], ["O", 0.1599, 0.9998, 0.868], ["O", 0.5826, 0.6644, 0.4746], ["O", 0.1329, 0.8596, 0.7234], ["Si", 0.2807, 0.5382, 0.6155], ["Si", 0.9877, 0.3963, 0.7789], ["O", 0.5161, 0.4654, 0.5189], ["Hf", 0.5264, 0.1152, 0.5445], ["O", 0.632, 0.8977, 0.6428], ["O", 0.6105, 0.9219, 0.7343], ["O", 0.7735, 0.5332, 0.9004], ["O", 0.0669, 0.2257, 0.6335], ["O", 0.7272, 0.1223, 0.5593], ["O", 0.6318, 0.0359, 0.876], ["Hf", 0.3792, 0.3578, 0.5347], ["O", 0.853, 0.3721, 0.4772], ["O", 0.6955, 0.3252, 0.6947], ["Si", 0.7626, 0.2071, 0.6967], ["Hf", 0.4499, 0.7113, 0.8449], ["Hf", 0.0555, 0.1985, 0.7028], ["O", 0.5408, 0.9038, 0.932], ["O", 0.1691, 0.7366, 0.8984], ["Hf", 0.4642, 0.8693, 0.7723], ["O", 0.8057, 0.9017, 0.8617], ["O", 0.9187, 0.8786, 0.6956], ["O", 0.7033, 0.1072, 0.6661], ["Si", 0.0963, 0.1192, 0.8596], ["O", 0.726, 0.8341, 0.4957], ["Hf", 0.9026, 0.8161, 0.8172], ["O", 0.3643, 0.8855, 0.4641], ["Si", 0.5998, 0.133, 0.842], ["O", 0.5971, 0.5983, 0.8357], ["O", 0.1818, 0.0856, 0.5865], ["O", 0.8939, 0.3058, 0.7925], ["O", 0.9609, 0.4672, 0.7382], ["O", 0.4871, 0.4352, 0.8956], ["O", 0.2177, 0.2855, 0.5359], ["Hf", 0.2775, 0.9101, 0.6969], ["Hf", 0.9397, 0.8133, 0.6372], ["O", 0.9653, 0.4332, 0.6458], ["O", 0.0005, 0.2497, 0.5239], ["O", 0.6792, 0.1692, 0.9779], ["O", 0.4264, 0.259, 0.9431], ["O", 0.2343, 0.708, 0.4935], ["Hf", 0.8317, 0.2669, 0.5325], ["Hf", 0.4607, 0.2298, 0.6344], ["O", 0.356, 0.3945, 0.4744], ["O", 0.4113, 0.9315, 0.6545], ["O", 0.6694, 0.3737, 0.9473], ["Si", 0.0136, 0.7935, 0.7185], ["Hf", 0.23, 0.2605, 0.9302], ["O", 0.5675, 0.4809, 0.5925], ["O", 0.0952, 0.3105, 0.7662], ["Si", 0.8635, 0.8473, 0.9443], ["O", 0.0944, 0.4492, 0.502], ["O", 0.3038, 0.8386, 0.5863], ["O", 0.0995, 0.2009, 0.8987], ["O", 0.8103, 0.2024, 0.9153], ["O", 0.1751, 0.141, 0.4751], ["O", 0.6142, 0.563, 0.6634], ["Si", 0.7567, 0.2673, 0.9533], ["Si", 0.1815, 0.1468, 0.6292], ["O", 0.5829, 0.0446, 0.4921], ["Hf", 0.7522, 0.0033, 0.5105], ["O", 0.8768, 0.2782, 0.593], ["O", 0.5532, 0.7023, 0.8967], ["O", 0.9606, 0.0961, 0.8467], ["O", 0.0863, 0.818, 0.6096], ["O", 0.49, 0.1593, 0.6916], ["O", 0.8404, 0.9558, 0.7831], ["O", 0.9976, 0.8284, 0.9353], ["O", 0.3256, 0.9862, 0.9429], ["O", 0.7233, 0.7469, 0.6965], ["O", 0.0477, 0.4849, 0.8109], ["Si", 0.4504, 0.3029, 0.8952], ["Hf", 0.585, 0.4381, 0.7199], ["O", 0.1606, 0.1696, 0.979], ["Hf", 0.7233, 0.0258, 0.6111], ["O", 0.3675, 0.7855, 0.7259], ["Si", 0.0916, 0.3473, 0.534], ["O", 0.324, 0.2782, 0.8797], ["O", 0.5535, 0.8525, 0.8337], ["O", 0.4868, 0.2673, 0.5748], ["O", 0.7348, 0.1542, 0.8302], ["Hf", 0.0572, 0.494, 0.6899], ["O", 0.3965, 0.0096, 0.5524], ["O", 0.216, 0.5291, 0.6593], ["O", 0.255, 0.768, 0.6597], ["O", 0.3987, 0.1909, 0.512], ["O", 0.5627, 0.7392, 0.5969], ["O", 0.2054, 0.4116, 0.9486], ["O", 0.8037, 0.9703, 0.9353], ["O", 0.2017, 0.5779, 0.7413], ["Hf", 0.4763, 0.8897, 0.5948], ["Si", 0.6325, 0.6398, 0.7901], ["O", 0.1274, 0.3469, 0.6952], ["O", 0.2889, 0.2016, 0.7596], ["O", 0.6133, 0.5926, 0.9675], ["O", 0.2978, 0.637, 0.8334], ["O", 0.5218, 0.0995, 0.8031], ["O", 0.2708, 0.3845, 0.8049], ["O", 0.6587, 0.5382, 0.7594], ["O", 0.6372, 0.9324, 0.5623], ["Hf", 0.21, 0.8468, 0.8538], ["O", 0.0041, 0.1119, 0.7502], ["Hf", 0.3196, 0.6278, 0.7016], ["O", 0.7502, 0.1486, 0.741], ["O", 0.9761, 0.6175, 0.9148], ["O", 0.5077, 0.7034, 0.7809], ["Hf", 0.2044, 0.5339, 0.7998], ["O", 0.4036, 0.5843, 0.6363], ["O", 0.8536, 0.8404, 0.9929], ["O", 0.7272, 0.743, 0.7849], ["O", 0.1101, 0.6651, 0.9743], ["O", 0.8656, 0.6767, 0.8478], ["O", 0.18, 0.9562, 0.5147], ["O", 0.8259, 0.7086, 0.6175], ["O", 0.3373, 0.8507, 0.8099], ["O", 0.866, 0.9492, 0.614], ["O", 0.8577, 0.3262, 0.9809], ["O", 0.5142, 0.3225, 0.7542], ["Hf", 0.7728, 0.8487, 0.7387], ["Si", 0.2119, 0.7681, 0.6125], ["Si", 0.855, 0.6385, 0.8933], ["Hf", 0.6088, 0.5432, 0.9077], ["O", 0.0686, 0.3919, 0.5798], ["Si", 0.6279, 0.4796, 0.5486], ["O", 0.0202, 0.6913, 0.6849], ["O", 0.1709, 0.0732, 0.6723], ["O", 0.9122, 0.9846, 0.5006], ["Si", 0.9866, 0.3325, 0.6135], ["Hf", 0.8133, 0.0716, 0.8785], ["O", 0.3183, 0.4427, 0.5844], ["O", 0.4918, 0.3836, 0.658], ["Hf", 0.6396, 0.8616, 0.8849], ["Si", 0.4033, 0.8762, 0.9321], ["O", 0.691, 0.5989, 0.5439], ["O", 0.1636, 0.1805, 0.8235], ["Si", 0.5178, 0.5037, 0.6359], ["O", 0.7679, 0.1633, 0.4878], ["O", 0.3811, 0.7792, 0.9657], ["O", 0.4628, 0.8035, 0.5353], ["Si", 0.0717, 0.7086, 0.9289], ["O", 0.0638, 0.8191, 0.8266], ["O", 0.4408, 0.5345, 0.7178], ["O", 0.4014, 0.9968, 0.7327], ["O", 0.37, 0.8299, 0.8863], ["Hf", 0.617, 0.7449, 0.5305], ["Hf", 0.4497, 0.1746, 0.7532], ["O", 0.3002, 0.2164, 0.6332], ["Hf", 0.6778, 0.7133, 0.6419], ["O", 0.5352, 0.0782, 0.6116], ["Hf", 0.8696, 0.1354, 0.7829], ["Hf", 0.301, 0.8356, 0.519], ["O", 0.8961, 0.2181, 0.6857], ["O", 0.7917, 0.7488, 0.9195]]}, "definitions": "The barrier for holes is the channel's valence edge less the insulator's, and that for electrons is the insulator's conduction edge less the channel's. By our own rule, the glass's valence edge passes over one filled level for every 20 anions, which in oxides usually puts it 0.2 to 0.7 eV under the highest, and with nitrogen can put it further. Its conduction edge passes over up to as many empty levels that are spread over fewer than ten atoms.", "run_times": ["r²SCAN and HSE06 on the channel's crystal in our DFT code (8 atoms): 28 s on 16 vCPUs (AMD EPYC).", "melt, quench and vibrations of the glass with PET-MAD, 6 runs (105 atoms): 1,187 to 1,259 s each on 4 vCPUs (Intel Xeon).", "r²SCAN relaxation of the glass in our DFT code, 6 runs (105 atoms): 178 to 429 s each on 16 vCPUs (AMD EPYC, Intel Xeon).", "levels of the glass in our DFT code, once with HSE06 and twice with dielectric-dependent PBE0, 6 runs (105 atoms): 356 to 573 s each on 16 vCPUs (AMD EPYC, Intel Xeon).", "melt and quench of the insulator on the channel with PET-MAD, 10 runs (250 atoms): 572 to 1,605 s each on 16 vCPUs (AMD EPYC, Intel Xeon).", "r²SCAN relaxation of the stack in our DFT code, 10 runs (250 atoms): 247 to 760 s each on 16 vCPUs (AMD EPYC, Intel Xeon)."]}